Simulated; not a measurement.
{"formula": "C13H9NO5", "space_group": "P-1", "property": "orbital make-up of the electronic states", "method": {"name": "r²SCAN+rVV10, with Löwdin's projections of the states", "program": "our DFT code", "known_error": "In our tests on 61 crystals, our DFT code and VASP agreed within 0.05 eV on a centre and 1 point on a share nine times in ten, but another choice of orbitals often changes a share by 10 to 60% of itself, and typically moves a centre by 0.1 eV, or by 0.3 for an early metal's d and 0.7 for a metal's p."}, "notes": ["Our DFT code projects the states on free atoms' orbitals, made orthogonal by Löwdin's method, and our own script averages over energy, so counts and shares are approximate.", "A shell's centre is the mean energy of the middle 80% of its filled states, over all its element's atoms, and its marks are the means around their 10% and 90% points. Its count includes its share of the bonds, so a formally empty shell has one too.", "Energies are from the valence-band top, and states are counted down to −12 eV. A shell may have gaps between its marks, so its centre is a mean and needn't be a level. Weight in a distant band can pull a mark far out, and the centre too.", "The shares of the highest filled and the lowest empty state are means over any states that are degenerate with them. Those within 0.3 eV can differ, since a flatter band nearby can outweigh that state.", "The rest of the states lies in shells that aren't named, such as most elements' outer s, or in no orbital, as between the atoms.", "The remaining notes are on the crystal's structure and ground state.", "In a crystal of molecules, the gap in r²SCAN+rVV10 was typically 35 to 45% narrower than by G₀W₀ in our tests."], "caution": "Some of these results are doubtful; see the notes after them.", "values": {"filled_shells": {"C 2p": {"electrons_per_atom": 2.6, "centre_eV": -4.98, "lower_mark_eV": -9.4, "upper_mark_eV": -1.0}, "H 1s": {"electrons_per_atom": 0.7, "centre_eV": -5.31, "lower_mark_eV": -9.5, "upper_mark_eV": -2.1}, "O 2p": {"electrons_per_atom": 4.5, "centre_eV": -3.42, "lower_mark_eV": -6.9, "upper_mark_eV": -0.5}, "N 2p": {"electrons_per_atom": 3.4, "centre_eV": -6.1, "lower_mark_eV": -11.5, "upper_mark_eV": -0.6}}, "shares_within_0.3_eV_of_the_valence_band_top_percent": {"O 2p": 55, "C 2p": 29, "H 1s": 7, "N 2p": 6, "the rest": 2}, "shares_within_0.3_eV_of_the_conduction_band_bottom_percent": {"C 2p": 71, "O 2p": 26, "the rest": 2}, "shares_of_the_highest_filled_state_percent": {"C 2p": 49, "O 2p": 33, "N 2p": 15, "H 1s": 2, "the rest": 1}, "shares_of_the_lowest_empty_state_percent": {"C 2p": 73, "O 2p": 24, "the rest": 3}}, "structure": {"cell": {"a": 7.291, "b": 7.618, "c": 10.062, "alpha": 77.92, "beta": 86.71, "gamma": 83.73}, "sites": [["C", "2i", 0.0962, 0.373, 0.2618], ["C", "2i", 0.1087, 0.2588, 0.3896], ["C", "2i", 0.1682, 0.5372, 0.246], ["C", "2i", 0.1742, 0.6827, 0.1247], ["C", "2i", 0.1901, 0.3088, 0.4967], ["C", "2i", 0.2473, 0.5884, 0.3531], ["C", "2i", 0.2354, 0.9724, 0.8473], ["C", "2i", 0.2601, 0.4756, 0.48], ["C", "2i", 0.2587, 0.0653, 0.9606], ["C", "2i", 0.2725, 0.9934, 0.0948], ["C", "2i", 0.3016, 0.772, 0.306], ["C", "2i", 0.2826, 0.2571, 0.9207], ["C", "2i", 0.3792, 0.7742, 0.7146], ["H", "2i", 0.0317, 0.3363, 0.1786], ["H", "2i", 0.0537, 0.1292, 0.4052], ["H", "2i", 0.1969, 0.2185, 0.5951], ["H", "2i", 0.2991, 0.0814, 0.162], ["H", "2i", 0.2701, 0.6846, 0.7308], ["H", "2i", 0.2987, 0.3234, 1.0069], ["H", "2i", 0.3203, 0.5139, 0.5643], ["H", "2i", 0.3604, 0.8763, 0.6218], ["H", "2i", 0.513, 0.6969, 0.7113], ["O", "2i", 0.1161, 0.6922, 0.0132], ["O", "2i", 0.1059, 0.0087, 0.7727], ["O", "2i", 0.2905, 0.3408, 0.8036], ["O", "2i", 0.3643, 0.8711, 0.3666], ["O", "2i", 0.3824, 0.8585, 0.8302], ["N", "2i", 0.2616, 0.8206, 0.1641]], "relaxed_in": "r²SCAN+rVV10", "starting_structure": "a measured one from the Crystallography Open Database"}, "ground_state": {"method": "r²SCAN+rVV10", "program": "our DFT code", "energy_above_hull_meV_per_atom": 271, "magnetic_order": "none"}, "notes_on_the_results": {"notes": ["What a shell has below the lowest energy that is counted, as in the 2s bands of N, O and F, is left out, so its count can be short. That limit may run through a band here, so the marks and centres of N 2p may depend on it.", "The remaining notes are on the crystal's structure and ground state.", "Its volume ends 7% smaller than in the measured structure from which it began. The calculation leaves out thermal and zero-point expansion."]}, "run_times": {"this_property": ["Our DFT code, r²SCAN+rVV10 single point with density of states (56 atoms, 48 k-points, 384-point k-mesh for the density of states): 2.2 min on 16 vCPUs (AMD EPYC)."]}}